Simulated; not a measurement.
{"formula": "ZrO2", "space_group": "Pca2_1", "property": "point defect", "of": {"defect": "interstitial W"}, "method": {"name": "r²SCAN supercell at one k-point, searched from several starting structures in PBEsol, corrected for its size, and set against HSE06's band edges", "program": "VASP 6.6.1, with our DFT code for the band edges and the permittivity, and pydefect 0.10.1 for the correction", "known_error": "Twenty-nine levels of Ti to Cu, nearly all in tetrahedral semiconductors, were 0.2 eV from measured ones on average, but both in gaps of over 3.5 eV were 0.8 too high; formation energies were 0.5 eV off for Schottky and Frenkel pairs, nearly all in halides, and a like calculation of neutral oxygen vacancies was 0.8 eV off; those tests had no 4d or 5d guest."}, "notes": ["Charges from +6 to 0 were calculated, in a supercell of 96 atoms whose images lie 10.6 Å apart. There, at one mean-value k-point, away from Γ, VASP relaxed 40 defect structures with PBEsol, and then, with r²SCAN, the best at each charge that the defect held. A relaxation stops, often at its first step in the second functional, once it is predicted to gain under 4 meV more in the first or 8 meV in the second, and that gain is counted. One that runs out of steps may have up to 50 meV left. The size correction (after Kumagai and Oba) uses a static permittivity of 22 to 28 by axis.", "Each charge's spin was chosen at a k-point that splits degenerate levels, and in PBEsol unless another came close there, so a higher one may be the true one. Only its likeliest places were calculated, so a lower one may have been missed. Only the nearest neighbours are listed, so longer bonds may be left out.", "Spin–orbit coupling is left out, though it is strong in the 5d shell of W, so any level or spin that involves that shell is less sure.", "The remaining notes are on the crystal's structure and ground state.", "The gap in r²SCAN is typically 20 to 30% too narrow, by our tests."], "caution": "Some of these results are doubtful; see the notes after them.", "values": {"stable_charges": null, "transition_levels": null, "formation_energy_with_fermi_level_at_valence_band_top_eV": null, "formation_energy_with_fermi_level_in_mid_gap_eV": null}, "structure": {"cell": {"a": 5.287, "b": 5.073, "c": 5.098}, "sites": [["Zr", "4a", 0.0306, 0.2336, 0], ["O", "4a", 0.1342, 0.4323, 0.3582], ["O", "4a", 0.2294, 0.9637, 0.7512]], "relaxed_in": "r²SCAN", "starting_structure": "a calculated one from the Materials Project"}, "ground_state": {"method": "r²SCAN", "program": "our DFT code", "energy_above_hull_meV_per_atom": 17, "magnetic_order": "none"}, "notes_on_the_results": {"notes": ["The band edges are HSE06's, by our DFT code, 5.5 eV apart. Aligned by the mean electrostatic potential, HSE06's valence-band top lies 0.73 eV below r²SCAN's, and its conduction-band bottom 0.38 eV above r²SCAN's, whose gap is 4.39 eV with the supercell's settings. Unless it is said below, a deep level stays put while those edges move, so its depth changes by that edge's shift.", "The defect's levels aren't settled, since at a charge of +6 the whole cell rearranged. Started from the same rearrangement, the perfect supercell gains nothing that matters in PBEsol, so the rearrangement is the defect's own, and reaches too far for this cell.", "The study goes on without counting those runs of the defect, so none of the numbers below is settled. As the Fermi level rises through the gap, the defect's charge goes from +6 to +5, then +4, then +2, then +1, then 0. (+6/+5) lies 1.22 eV above the valence-band top and 4.28 eV below the conduction-band bottom. (+5/+4) lies 2.66 eV above the valence-band top and 2.84 eV below the conduction-band bottom. (+4/+2) lies 2.89 eV above the valence-band top and 2.61 eV below the conduction-band bottom. It takes more than one electron at once (negative U), and there the charge +3 lies 0.13 eV higher. (+2/+1) lies 3.70 eV above the valence-band top and 1.79 eV below the conduction-band bottom. (+1/0) lies 4.10 eV above the valence-band top and 1.39 eV below the conduction-band bottom.", "At a charge of +4, with two unpaired electrons and 70% of the atoms' spin on one W, it has 6 O at 1.93 to 2.06 Å, and 2 O atoms have moved 0.6 to 0.7 Å off their sites. At a charge of +5, with one unpaired electron and 64% of the atoms' spin on one W, it has 6 O at 1.86 to 2.00 Å, and 3 O atoms have moved 0.7 to 0.9 Å off their sites. At a charge of +2, it has 7 O at 2.05 to 2.33 Å. At a charge of +6, it has 7 O at 1.86 to 2.07 Å, and one O atom has moved 0.9 Å towards it. At a charge of +1, with one unpaired electron and 72% of the atoms' spin on one W, it has 6 O at 2.08 to 2.24 Å.", "Formation energy, not settled: 4.77 eV with the Fermi level in mid-gap (−10.10 eV at the valence-band top and 7.36 eV at the conduction-band bottom), under the conditions of growth that favour the defect most, with a chemical potential, counted from the element at 0 K, of 0.00 eV for W, in equilibrium with elemental W. Where the energy is below zero, the defect would form until it had moved the Fermi level.", "At a charge of +2 the defect can capture a hole from the valence-band top, which frees 2.76 eV. Its luminescence isn't settled, since its levels aren't, so these numbers are only for information. The atoms then move, by 8.9 amu^½ Å in mass-weighted distance, and give 1.07 eV to phonons, so the emission peaks at 1.68 eV. Of that relaxation, 0.42 eV is the correction for the cell's size, mostly for the ions' polarisation beyond it. The motion and its forces are only those within the cell. By the forces that set off that motion, the phonons' mean energy is 57 meV, and so the Huang–Rhys factor is 19. That makes the band 0.58 eV wide at half its height in the cold, and 0.65 eV at 300 K. The two states' parabolas cross 0.66 eV up, which is the classical barrier to capture without light. Any error in HSE06's gap passes into these energies. This capture is at the level (+3/+2), 2.76 eV above the valence-band top and 2.74 eV below the conduction-band bottom. That isn't among the levels above, since the state at a charge of +3 misses being stable by 0.13 eV where it comes nearest. In that state, with one unpaired electron and 67% of the atoms' spin on one W, it has 6 O at 1.93 to 2.17 Å.", "At a charge of +6 at least one starting structure didn't settle, or rearranged the whole cell, and is left out. Where W has a partly filled d or f shell, its levels are less sure, since r²SCAN misplaces such a shell. No run was made at a negative charge, since the search stops where PBEsol shows no level of the defect's own for more electrons, so such a state isn't ruled out. At a charge of +6 the correction for the cell's size is 3.1 eV. It takes the charge as a point, and hasn't been tested here at so high a charge, so what rests on that state is less sure than usual.", "These further numbers aren't settled. Another state at a charge of +6 isn't counted, since the whole cell rearranged. If it is counted, then by r²SCAN's own states, at +6, +5, +4, +3, +2, +1 and 0, (+6/+2) lies 2.43 eV below the conduction-band bottom. The formation energy in mid-gap is then 3.79 eV, under the conditions of growth that favour the defect most.", "No functional gave this defect settled charges or levels, so there are none to compare. The defect wasn't calculated in DD-RSH-CAM.", "Across a series of dopants between the atoms in this crystal, r²SCAN and HSE06 agree on the trend of the levels that both give as values. Among 10 dopants, 40 pairs of those levels have the same charges and lie at least 5% of the gap apart in some functional, and both put 40 of these pairs in the same order. That leaves out any level that one of them doesn't settle, on which they may agree less. On whether a dopant can turn positive, negative, both or neither anywhere in the gap, they agree for 10 of the 10 whose stable charges both give. DD-RSH-CAM has too few of those levels to be compared.", "The remaining notes are on the crystal's structure and ground state.", "The crystal lies 17 meV per atom above another structure of this formula, a measured one (COD 2300296) in space group P2_1/c."]}, "run_times": {"this_property": ["Our DFT code, r²SCAN single point (12 atoms, 72 k-points): 4 s on 4 vCPUs (AMD EPYC).", "Our DFT code, HSE06 single point with band energies (12 atoms, 36 k-points, bands at 8 k-points): 55 s on 16 vCPUs (Intel Xeon).", "Our DFT code, r²SCAN single point with band energies (12 atoms, 128 k-points, bands at 4 k-points): 6 s on 4 vCPUs (AMD EPYC).", "Our DFT code, r²SCAN DFPT Γ-point phonons, permittivity and Born charges with their ground state (12 atoms, 72 k-points, further k-points of its own for the field's response): 13 s on 16 vCPUs (AMD EPYC).", "pydefect, finite-size charge corrections, 44 runs: 1 to 4 s each on 4 vCPUs, summing to 1.8 min.", "Its runs, timed or not, include those on the perfect crystal, and any on an element, but not those behind its hull of competing phases."]}}